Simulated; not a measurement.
{"formula": "CsK2At3", "space_group": "P-3m1", "property": "band gap", "method": {"name": "HSE06, without phonons or spin–orbit coupling, but for the values that name the coupling", "program": "dft", "known_error": "We have no test against measurement on compounds of At, and in our tests on ten ionic halides to which it gave 4 to 6 eV, HSE06 was 1.1 to 2.6 eV narrower than the measured band gap."}, "notes": ["The change that spin–orbit coupling makes to the gap is from HSE06 made self-consistent with it.", "The remaining notes are on the crystal's structure and ground state.", "Nearly all the compounds of At from which the hull is built are copies of like elements' compounds, so a missing competing phase is likelier than usual.", "Spin–orbit coupling, left out unless a result names it, is strong in At. In our r²SCAN tests it raised four astatides' formation energies by 0.2 eV per At atom, lowered KAtF₄'s by as much, and narrowed the astatides' gaps by up to 0.9 eV."], "values": {"band_gap_eV": 3.95, "gap_type": "direct", "valence_top_at": "Γ", "conduction_bottom_at": "Γ", "least_direct_gap_eV": 3.95, "band_gap_with_spin_orbit_eV": 3.04, "least_direct_gap_with_spin_orbit_eV": 3.04}, "structure": {"cell": {"a": 5.202, "c": 12.928}, "sites": [["Cs", "1a", 0, 0, 0], ["K", "2d", "1/3", "2/3", 0.3446], ["At", "1b", 0, 0, 0.5], ["At", "2d", "1/3", "2/3", 0.8102]], "relaxed_in": "r²SCAN+rVV10", "starting_structure": "a guess, made by putting other elements into another crystal's structure, with its cell estimated from like compounds, by learned potentials and a fit to DFT's volumes"}, "ground_state": {"method": "r²SCAN+rVV10", "program": "dft", "energy_above_hull_meV_per_atom": 19, "band_gap_eV": 3.54, "band_gap_with_spin_orbit_eV": 2.71, "magnetic_order": "none"}, "run_times": {"this_property": ["HSE06 single point with band energies (6 atoms, 36 k-points, bands at 3 k-points): 40 s on 16 vCPUs (Intel Xeon).", "HSE06 single point (6 atoms, 36 k-points): 20 s on 16 vCPUs (Intel Xeon).", "HSE06+SOC single point (6 atoms, 36 k-points): 4.3 min on 16 vCPUs (Intel Xeon).", "Together these used 85 vCPU-minutes."]}}